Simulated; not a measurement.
{"material": "amorphous Ti₅₁Al₃₁Zr₁₈ oxide", "nominal_atomic_percent": {"Al": 10.9, "O": 64.85, "Ti": 17.93, "Zr": 6.33}, "how_its_cells_were_made": "The learned potential PET-MAD-S 1.6 cooled 6 melts of about 99 atoms (starting temperature 3000 to 3500 K) at 66 to 77 K/ps, with its pressure corrected to DFT's, to 45% of their starting temperature, and then to 300 K in a few ps. VASP, in r²SCAN+rVV10 without spin, then relaxed each glass's atoms and volume at 0 K. Springs kept the hot anions from pairing. So fast a quench leaves more disorder than a real glass has, and the composition may really crystallise or unmix.", "cell": "Number 1 of 6. One cell's values scatter about the glass's.", "atoms_in_the_cell": {"Al": 10, "O": 63, "Ti": 18, "Zr": 6}, "structure": {"method": "A learned potential's quench, last relaxed in r²SCAN+rVV10 by our DFT code.", "cubic_cell_side_angstrom": 10.404, "positions_angstrom": {"Al": [[4.85, 9.46, 6.21], [8.08, 2.96, 4.95], [0.01, 6.56, 4.55], [8.49, 0.24, 8.29], [6.12, 9.02, 8.44], [0.27, 0.93, 0.12], [2.92, 5.8, 5.1], [2.03, 3.66, 9.82], [4.69, 6.28, 7.88], [2.69, 7.65, 9.68]], "O": [[4.87, 0.44, 4.93], [10.39, 4.85, 0.95], [3.87, 2.1, 6.95], [3.47, 1.39, 2.58], [6.39, 5.99, 3.88], [9.38, 1.54, 1.19], [8.12, 3.93, 3.49], [3.25, 8.58, 0.69], [6.42, 3.91, 5.51], [1.05, 2.27, 9.86], [4.05, 7.13, 4.21], [6.75, 5.46, 0.4], [4.63, 9.52, 2.65], [6.04, 8.45, 10.04], [2.9, 4.93, 3.53], [4.18, 0.63, 10.22], [1.62, 7.03, 5.37], [8.85, 7.53, 4.68], [9.93, 5.94, 6.22], [6.64, 1.13, 1.95], [1.89, 1.25, 4.81], [1.97, 4.45, 5.99], [1.44, 3.15, 2.49], [7.04, 8.61, 2.24], [8.52, 9.95, 3.74], [7.33, 0.87, 9.45], [8.71, 3.6, 6.47], [0.84, 2.34, 6.8], [10.25, 7.91, 7.87], [7.81, 9.03, 7.89], [8.93, 0.95, 6.79], [9.64, 2.13, 4.32], [0.22, 7.73, 3.13], [0.43, 9.67, 5.92], [3.98, 2.98, 4.61], [1.22, 4.81, 8.78], [2.24, 6.85, 2.04], [2.49, 8.42, 8.14], [3.69, 3.35, 9.24], [5.18, 7.92, 7.38], [3.77, 6.3, 9.39], [8.68, 4.64, 8.73], [2.85, 4.37, 0.92], [5.35, 10.39, 7.66], [6.14, 8.65, 5.15], [8.19, 6.36, 2.03], [5.78, 5.02, 8.47], [0.2, 5.11, 3.56], [6.96, 1.6, 4.77], [6.37, 2.56, 7.45], [1.49, 10.36, 0.95], [1.02, 7.62, 10.3], [5.1, 6.72, 1.57], [3.14, 9.33, 5.73], [9.88, 10.25, 9.32], [2.27, 9.28, 3.07], [8.51, 7.12, 9.98], [5.18, 3.99, 2.12], [4.29, 5.79, 6.25], [7.1, 6.21, 6.6], [5.99, 2.9, 10.23], [9.71, 8.92, 1.23], [8.15, 3.67, 1.1]], "Ti": [[6.77, 7.4, 0.85], [7.13, 4.31, 7.32], [1.65, 8.5, 6.56], [3.12, 0.1, 4.1], [5.48, 2.34, 5.69], [1.12, 8.52, 1.7], [5.7, 6.82, 5.24], [7.43, 1.91, 0.59], [3.39, 0.02, 1.22], [8.82, 8.41, 2.9], [6.98, 4.98, 2.47], [3.5, 3.34, 2.75], [8.74, 5.21, 0.06], [2.53, 2.69, 5.91], [10.34, 1.06, 5.72], [3.9, 7.73, 2.47], [1.44, 5.17, 2.19], [9.86, 8.31, 9.62]], "Zr": [[0.15, 4.33, 7.26], [8.62, 7.5, 6.63], [4.98, 1.81, 8.79], [6.51, 10.29, 3.54], [9.82, 3.12, 2.46], [4.83, 4.66, 0.06]]}}, "density": {"method": "The volume that VASP's r²SCAN+rVV10 gave after the learned potential's quench.", "known_error": "It was 4% from the measured density (root mean square) in 45 oxide glasses and dense films.", "g_per_cm3": 3.96}, "thermal_conductivity": {"method": "Calculated by the harmonic theory of Allen and Feldman, in r²SCAN+rVV10 without spin, by our plane-wave PAW DFT code. That relaxed the cell's atoms again at its volume, to 0.003 eV/Å, and found its force constants by perturbation theory, at 500 eV and Γ. They were interpolated to 4×4×4 wavevectors, with the long-ranged forces of the Born charges. A mode's diffusivity sums its couplings to the others by the heat flux, and we gave that sum's delta function a Gaussian's standard deviation of 1.3 meV, which is four spacings of the lower half of the modes. The modes have Bose–Einstein statistics, and the structure is frozen at every temperature. Anharmonicity, the long free paths of sound waves, any electrons' heat and a film's interfaces are left out.", "known_error": "It usually reads low, and it failed its check on films. For about 55 bulk oxide glasses at room temperature, it gave a median 0.8 of the measured value, and 0.65 to 1.1 for eight in ten. About a quarter of those were measured as diffusivities, which we multiplied by our own heat capacities. For 19 oxide and nitride films the median was 0.8 too, but that range was 0.5 to 1.6, and it predicted the changes between one laboratory's films no better than assuming none. In–Zn and In–Ga–Zn oxides read 0.45 to 0.75, and no oxide of Hf or Zr could be checked. Other temperatures are nearly unchecked, and the cold values can be much lower still, as Si₃N₄'s was at 100 K.", "at_300_k_w_per_m_k": 1.17, "along_x_y_and_z_at_300_k_w_per_m_k": [1.2, 1.1, 1.21], "by_temperature_w_per_m_k": {"100 K": 0.502, "150 K": 0.752, "200 K": 0.937, "250 K": 1.07, "300 K": 1.17, "400 K": 1.3, "500 K": 1.37, "600 K": 1.41}}, "dielectric_response": {"method": "Perturbation theory in r²SCAN+rVV10 by our DFT code, on a shifted 2×2×2 mesh, with the ions' part from the harmonic modes at Γ. One soft mode can dominate that part in a cell.", "known_error": "These weren't themselves checked against measurements. In 356 oxide cells both constants were a median 2% above those of a method in VASP, whose static constant erred by about 25% against measured oxides. That one was 1.6 to 1.8 times too high for five of nine films with much La or Zr, and only 0.4 to 0.6 of the four highest measured constants, those of Nb₂O₅, SrTa₂O₆, LaLuO₃ and a bismuth borate.", "electronic_dielectric_constant": 4.55, "static_dielectric_constant": 19.4, "mean_born_charges_e": {"Al": 3.14, "O": -2.4, "Ti": 4.87, "Zr": 5.37}}, "run_times": ["r²SCAN+rVV10 relaxation, perturbation theory with a field and Allen–Feldman sums in our DFT code (97 atoms): 411 s on 16 vCPUs (AMD EPYC)."]}